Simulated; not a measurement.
{"formula": "Ti2PdAuAl2", "space_group": "P-6m2", "property": "magnetic moments under pressure", "method": {"name": "r²SCAN, from cells of slightly less and more volume with the shape and atoms relaxed, at 0 K", "program": "dft", "known_error": "In our tests of r²SCAN on three strongly magnetic metals, the net moment's fall with pressure was within 12% of the measured one in two of them, but three times too small in YFe₂, and in 29 crystals whose d ln m/d ln V was 1 or more, another meta-GGA found no magnetic order in half, and typically differed by a factor of two in the rest."}, "notes": ["The values leave out spin–orbit coupling.", "The remaining notes are on the crystal's structure and ground state.", "r²SCAN can give a metal moments that are too large, or that the real one lacks, and can choose the wrong order."], "structure": {"cell": {"a": 4.403, "c": 5.695}, "sites": [["Ti", "2g", 0, 0, 0.2413], ["Pd", "1c", "1/3", "2/3", 0], ["Au", "1f", "2/3", "1/3", 0.5], ["Al", "1d", "1/3", "2/3", 0.5], ["Al", "1e", "2/3", "1/3", 0]], "relaxed_in": "r²SCAN", "starting_structure": "a calculated one from the Open Quantum Materials Database"}, "values": {"log_moment_slope_with_log_volume": 0.61, "hydrostatic_bulk_modulus_GPa": 142}, "ground_state": {"method": "r²SCAN", "program": "dft", "energy_above_hull_meV_per_atom": 33, "magnetic_order": "ferromagnetic"}, "notes_on_the_results": {"notes": ["With 2% less and more volume (steps of 0.02 in ln V), and the shape and atoms relaxed, in the same magnetic order, the pressure changes by +2.97 and −2.71 GPa, which is a bulk modulus of 142 GPa. Each 1% of volume changes a by 0.27% and c by 0.46%.", "The integral of the spin density's size, which is 0.33 μB per atom, changes by −1.15% when squeezed and by +1.27% when stretched, so d ln m/d ln V is 0.61. The net moment changes by −0.011 and +0.013 μB per formula unit."]}, "run_times": {"this_property": ["r²SCAN relaxation in a fixed cell, 5 runs (6 atoms, 1,089 k-points, spin-polarised): from 12 s (1 step) to 15 s (3 steps) on 16 vCPUs (AMD EPYC), summing to 67 s."]}}